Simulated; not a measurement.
{"formula": "Sr2ScSbO6", "space_group": "C2/m", "property": "orbital make-up of the electronic states", "method": {"name": "r²SCAN, with Löwdin's projections of the states", "program": "our DFT code", "known_error": "In our tests on 61 crystals, our DFT code and VASP agreed within 0.05 eV on a centre and 1 point on a share nine times in ten, but another choice of orbitals often changes a share by 10 to 60% of itself, and typically moves a centre by 0.1 eV, or by 0.3 for an early metal's d and 0.7 for a metal's p."}, "notes": ["Our DFT code projects the states on free atoms' orbitals, made orthogonal by Löwdin's method, and our own script averages over energy, so counts and shares are approximate.", "A shell's centre is the mean energy of the middle 80% of its filled states, over all its element's atoms, and its marks are the means around their 10% and 90% points. Its count includes its share of the bonds, so a formally empty shell has one too.", "What a shell has below the lowest energy that is counted, as in the 2s bands of N, O and F, is left out, so its count can be short.", "Energies are from the valence-band top, and states are counted down to −12 eV, or −17 for Sb 5s. A shell may have gaps between its marks, so its centre is a mean and needn't be a level. Weight in a distant band can pull a mark far out, and the centre too.", "The shares of the highest filled and the lowest empty state are means over any states that are degenerate with them. Those within 0.3 eV can differ, since a flatter band nearby can outweigh that state.", "The rest of the states lies in shells that aren't named, such as most elements' outer s, or in no orbital, as between the atoms. Most metals' empty p shells aren't projected on, so their neighbours' counts and shares take in part of that weight.", "The empty d shell of Sr is projected on for the shares, and not for the counts.", "The d shells of Sr and Sc are wide enough to take in part of the neighbours' states, so their weight in the filled states can be too high.", "These states are calculated without spin–orbit coupling, which would split Sb 5p.", "The remaining notes are on the crystal's structure and ground state.", "The gap in r²SCAN is typically 20 to 30% too narrow, by our tests."], "structure": {"cell": {"a": 9.837, "b": 5.686, "c": 5.719, "beta": 125.42}, "sites": [["Sr", "4i", 0.2495, 0, 0.7449], ["Sc", "2a", 0, 0, 0], ["Sb", "2d", 0, 0.5, 0.5], ["O", "4i", 0.2569, 0, 0.1962], ["O", "8j", 0.0323, 0.2556, 0.2897]], "relaxed_in": "r²SCAN", "starting_structure": "a calculated one from the Open Quantum Materials Database"}, "values": {"filled_shells": {"Sc 3d": {"electrons_per_atom": 1.3, "centre_eV": -2.53, "lower_mark_eV": -4.7, "upper_mark_eV": -1.2}, "Sb 5s": {"electrons_per_atom": 0.6, "centre_eV": -7.43, "lower_mark_eV": -7.7, "upper_mark_eV": -7.3}, "Sb 5p": {"electrons_per_atom": 1.1, "centre_eV": -4.26, "lower_mark_eV": -4.7, "upper_mark_eV": -3.5}, "O 2p": {"electrons_per_atom": 5.2, "centre_eV": -1.84, "lower_mark_eV": -4.4, "upper_mark_eV": -0.5}}, "shares_within_0.3_eV_of_the_valence_band_top_percent": {"O 2p": 96, "Sr 4d": 2, "the rest": 1}, "shares_within_0.3_eV_of_the_conduction_band_bottom_percent": {"Sc 3d": 40, "Sb 5s": 31, "O 2p": 17, "Sr 4d": 1, "the rest": 12}, "shares_of_the_highest_filled_state_percent": {"O 2p": 96, "Sr 4d": 3, "the rest": 1}, "shares_of_the_lowest_empty_state_percent": {"Sc 3d": 42, "Sb 5s": 31, "O 2p": 14, "Sr 4d": 1, "the rest": 12}}, "ground_state": {"method": "r²SCAN", "program": "our DFT code", "energy_above_hull_meV_per_atom": 0, "magnetic_order": "none"}, "run_times": {"this_property": ["Our DFT code, r²SCAN single point with density of states, 2 runs (10 atoms, 6×6×6 k-mesh, 14×14×14 k-mesh for the density of states): 33 to 34 s each on 16 vCPUs (AMD EPYC).", "Of these, the runs added for the analysis of the shells (methods run: r²SCAN) used 9.1 vCPU-minutes.", "Of these, the runs added for the analysis of the band edges (methods run: r²SCAN) used 8.8 vCPU-minutes.", "A calculation may also rest on runs that weren't added for it."]}}